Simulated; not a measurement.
{"formula": "Rb2FeIF6", "space_group": "I4/mmm", "property": "Bader charges", "method": {"name": "r²SCAN+U (U = 2.5 eV on Fe), with Bader's analysis of the density", "program": "our DFT code", "known_error": "In our tests on over 100 crystals, our DFT code's and VASP's mean charges of an element differed by 0.01 e in the median, and by about 0.3 e at most, in perchlorates, where our DFT code's match a calculation with all the electrons."}, "notes": ["Sites are numbered by element in the order of the structure's list, and are given only where an element's atoms differ by 0.05 e or more.", "A Bader charge is not an oxidation state: in a salt it's usually smaller, and in an alloy it also counts how the atoms share the space.", "Our own script averages the atoms' charges, and gives any maximum of the density on a bond between two like atoms of a non-metal or metalloid to those atoms.", "The values leave out spin–orbit coupling.", "The remaining notes are on the crystal's structure and ground state.", "In our tests on five chlorides and bromides, the gap in r²SCAN with a U was up to 1.5 eV too narrow. We have tested no fluoride, whose gap may be several eV too narrow.", "r²SCAN+U can choose the wrong magnetic order, or give one to a crystal that really has none."], "structure": {"cell": {"a": 7.097, "c": 8.258}, "sites": [["Rb", "4d", 0, 0.5, 0.25], ["Fe", "2a", 0, 0, 0], ["I", "2b", 0, 0, 0.5], ["F", "4e", 0, 0, 0.2445], ["F", "8h", 0.1887, 0.1887, 0]], "relaxed_in": "r²SCAN+U (U = 2.5 eV on Fe)", "starting_structure": "a calculated one from the Alexandria database"}, "values": {"mean_charges_e": {"Rb": 0.93, "Fe": 2.12, "I": 0.69, "F": -0.78}, "charges_of_unlike_sites_e": {"F1": -0.74, "F2": -0.79}, "mean_basin_volumes_Å3": {"Rb": 30.7, "Fe": 7.2, "I": 35.7, "F": 17.1}}, "ground_state": {"method": "r²SCAN+U", "program": "our DFT code", "energy_above_hull_meV_per_atom": 173, "magnetic_order": "antiferromagnetic"}, "run_times": {"this_property": ["Our DFT code, r²SCAN+U single point with Bader charges (20 atoms, 108 k-points, spin-polarised): 16 s on 16 vCPUs (AMD EPYC)."]}}